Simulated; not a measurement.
{"title": "SbCl₃(g) → SbCl₂* + Cl*, at the two atoms of one dimer (bare Si and bare Si) on otherwise H-covered Si(001)-2×1", "sort": "dissociative adsorption", "process": "epitaxy on Si from the vapour, or its doping, pretreatment or contamination", "equation": "SbCl₃(g) → SbCl₂* + Cl*", "surface": "H-covered Si(001)-2×1: rows of dimers, eight to a cell. Each dangling bond bears H, except at the reacting site. The site is the two atoms of one dimer (Si and Si), which are bare. What it costs to uncover a site isn't counted. In the equation, * marks a group on the surface.", "molecules": ["antimony trichloride"], "series": [{"series": "dissociative adsorption, as the reaction changes (crystal: Si; face: (001)-2×1; cover of the other sites: H; at the two atoms of one dimer (bare Si and bare Si))", "what_changes": "the reaction", "here": "SbCl₃(g) → SbCl₂* + Cl*"}, {"series": "dissociative adsorption, as the crystal changes (reaction: SbCl₃(g) → SbCl₂* + Cl*; face: (001)-2×1; cover of the other sites: H; site: the two atoms of one dimer)", "what_changes": "the crystal", "here": "Si, at the two atoms of one dimer (bare Si and bare Si)"}, {"series": "dissociative adsorption, as the face changes (reaction: SbCl₃(g) → SbCl₂* + Cl*; crystal: Si; cover of the other sites: H)", "what_changes": "the face", "here": "(001)-2×1, at the two atoms of one dimer (bare Si and bare Si)"}, {"series": "dissociative adsorption, as the cover of the other sites changes (reaction: SbCl₃(g) → SbCl₂* + Cl*; crystal: Si; face: (001)-2×1; at the two atoms of one dimer (bare Si and bare Si))", "what_changes": "the cover of the other sites", "here": "H"}, {"series": "dissociative adsorption, as the site changes (reaction: SbCl₃(g) → SbCl₂* + Cl*; crystal: Si; face: (001)-2×1; cover of the other sites: H)", "what_changes": "the site", "here": "at the two atoms of one dimer (bare Si and bare Si)"}], "method": {"slab": "The slab has 7 atomic layers, and was built at the bulk's r²SCAN+rVV10 lattice constants. Its lowest two layers are held, as is the underside's ending of H. The top's reconstruction and cover were chosen, and weren't tested against others. For this record DFT relaxed all but the 64 held atoms of the slab's 158 (Si₁₁₂H₄₆), in a periodic cell of 15.37 by 15.37 Å at 90° (2.36 nm²) that is 27.5 Å high.", "dft": "Plane-wave PAW DFT in our DFT code, with a cutoff of 510 eV (around which the plane waves fade out), the single k-point (0.25, 0.25), Gaussian smearing of 0.02 eV and a dipole correction. Each gas is one molecule in a box, at the same cutoff. Structures were converged on r²SCAN+rVV10's own forces, to 0.03 eV/Å unless a doubt says otherwise, by our optimiser, in which a learned potential only chooses the next point. Each energy is then a single point with a search for lower electronic states, magnetic ones included. The values in HSE06-D3(BJ), rev-vdW-DF2 and RPBE are such single points on r²SCAN+rVV10's structures, and not those methods' own minima or saddles. RPBE has no dispersion term, so can put a state that dispersion binds, as it does a large adsorbed molecule, far too high.", "search": "Paths were searched with the potential PET-MAD (PET-MAD-S 1.6, learned from r²SCAN without spin), with D3(BJ) added. From 2 choices of reacting atoms it relaxed 112 poses with the bonds half made, tried to climb from 19 of them to saddles, and drove the bonds from 10 other starts, and found 7 paths, repeats included. One of the lowest paths was then tried in DFT. A lower path, or another reaction altogether, may exist. Any barrier between the gas and the path's start wasn't searched for in DFT.", "clusters": "A value “on a cluster” is the slab's in HSE06-D3(BJ), plus the named method's less HSE06-D3(BJ)'s on H12Cl3SbSi9, which is cut from each structure around the reacting atoms, with H on its 12 cut bonds. A gas is its own cluster. Those runs are our DFT code's, all-electron and scalar-relativistic, with the functionals in x2c-TZVPPall with added diffuse functions, and with no counterpoise correction. Whatever the cluster leaves out, such as most of a molecule's binding by dispersion, stays the hybrid's. As a test of the cut, the change from r²SCAN+rVV10 to HSE06-D3(BJ) in the reaction energy differs by 0.11 eV between cluster and slab, or 4% of that value.", "zero_point_terms": "They are harmonic, from the vibrations of 10 atoms at and around the reacting bonds, with all the others held. Each is for r²SCAN+rVV10's own states, and needn't suit a method whose value is between others."}, "known_errors": ["This sort of step missed our check against measurements. Against 3 measured activation energies of hydrides' and HCl's sticking on Si(001) and Ge(001), with zero-point terms added and the lowest of our mechanisms for each, r²SCAN+rVV10 was off by 0.33 eV on average (98% of their mean size), and too low in each. On the same structures the error was 0.26 eV (77%) in HSE06-D3(BJ), 0.21 eV (62%) in rev-vdW-DF2, 0.19 eV (57%) in RPBE. An apparent activation energy of sticking is only a rough measure of the saddle's energy from the gas.", "In 94 random steps of this kind, a second search with two to four times the tries found a path more than 0.1 eV lower, or one with no barrier, in 6, where barriers averaged 1.0 eV. Six slower ones hadn't ended, and neither search can find a mechanism that wasn't among its routes.", "On our structures, mostly of non-metals, VASP's single points repeated 133 of r²SCAN+rVV10's barriers to 0.008 eV on average (1% of their mean size), and 159 reaction energies to 0.012 eV (1%). A finer k-mesh moved such values by under 0.01 eV on average (under 1%), and by 0.17 eV at most.", "Energies are electronic ones, extrapolated to no smearing, with no zero-point, thermal or entropy terms and no spin–orbit coupling. They hold for this slab and coverage, and the slab's size wasn't varied for this case."], "reacting_bonds": {"site_and_mechanism": "SbCl₂ goes to a surface Si atom and Cl to the other", "bonds_to_form": ["Sb159–Si11", "Cl160–Si12"], "bonds_to_break": ["Sb159–Cl160"]}, "outcome": "No barrier was found along this path. DFT followed it downhill to the reacted state. It starts 0.30 eV below the reactants apart, with the gas's nearest atom 3.9 Å from one of the surface's. The gas can also stay whole, as the adsorbed complex, and the barrier from that is unknown.", "values": [{"quantity": "barrier from the path's start to its end", "definition": "No saddle was found, in r²SCAN+rVV10. The other methods didn't test that.", "eV": {"r²SCAN+rVV10": 0.0}}, {"quantity": "adsorption energy", "definition": "The energy of the adsorbed complex less that of the reactants apart. It's negative where the gas binds, before it reacts. Only places near the reacting sites were searched.", "eV": {"r²SCAN+rVV10": -0.54, "HSE06-D3(BJ)": -0.81, "rev-vdW-DF2": -0.53, "RPBE": 0.36, "ωB97M-V on a cluster": -0.73}, "agreement": "The slab's 3 methods with dispersion agree on the sign, and span 0.28 eV, or 52% of r²SCAN+rVV10's value. RPBE, without dispersion, has the opposite sign to r²SCAN+rVV10.", "zero_point_term_to_add_eV": {"r²SCAN+rVV10": 0.01}}, {"quantity": "reaction energy", "definition": "The energy of the path's end less that of the reactants apart. It's negative where the step releases energy. The product is the minimum in which this path ends, and may not be the lowest.", "eV": {"r²SCAN+rVV10": -2.93, "HSE06-D3(BJ)": -3.2, "rev-vdW-DF2": -2.69, "RPBE": -1.75, "ωB97M-V on a cluster": -3.15}, "agreement": "The slab's 3 methods with dispersion agree on the sign, and span 0.51 eV, or 17% of r²SCAN+rVV10's value. RPBE, without dispersion, has the same sign as r²SCAN+rVV10.", "zero_point_term_to_add_eV": {"r²SCAN+rVV10": 0.04}}, {"quantity": "reaction energy to the lowest product found", "definition": "The same equation's energy, to the lowest product of a separate search over sites and conformers, which a learned potential proposed and DFT relaxed. No path to that product was calculated. This case's series take this value. Its route or site, before it relaxed: SbCl₂ goes to a surface Si atom and Cl to the other. In it Si11 is bonded to Cl160, Si27, Si23 and Si12; Si12 is bonded to Si28, Si24, Si11 and Sb159; Sb159 is bonded to Cl162, Cl161 and Si12; Cl160 is bonded to Si11.", "eV": {"r²SCAN+rVV10": -3.02, "HSE06-D3(BJ)": -3.31, "rev-vdW-DF2": -2.79, "RPBE": -1.79}, "agreement": "The slab's 3 methods with dispersion agree on the sign, and span 0.52 eV, or 17% of r²SCAN+rVV10's value. RPBE, without dispersion, has the same sign as r²SCAN+rVV10."}], "notes": ["HSE06-D3(BJ)'s values, and those on a cluster that build on them, are less sure, since the program warned of the surface before the step and the adsorbed complex (dispersion reference change)."], "states": {"about": "All of these are r²SCAN+rVV10's, unless a key names another method. An atom's number is its place in the cell, and a bonded neighbour is any atom within about 1.3 times the sum of the covalent radii, which at a saddle can be a mere contact. Energies count from the surface before the step, with any arriving gas far away. Bader's charges are left out where their basins were doubtful, and on a slab with covalent bonds between like atoms, where their signs can mislead. Löwdin's are on another scale, and are too positive by the electrons that their orbitals miss, as their mean shows. A slab's gap and edges are those of the whole thin slab at its k-points, surface states and underside included, so they aren't the material's own. Those points omit Γ, so they can overstate even the slab's gap, and serve only to compare states. Where a molecule has no bound empty level, its LUMO is a state of its box. The dipole is the whole cell's, and is positive where its positive end is on top.", "in_order": [{"state": "the surface before the step", "is": "a minimum", "bonded_neighbours_Å": {"Si11": "Si12 2.30, Si23 2.38, Si27 2.38", "Si12": "Si11 2.30, Si28 2.33, Si24 2.33"}, "loewdin_charges_e": {"Si11": -0.14, "Si12": 0.22, "mean of all atoms": 0.04}, "gap_eV": {"r²SCAN+rVV10": 1.17, "HSE06-D3(BJ)": 1.56}, "band_edges_from_the_vacuum_eV": {"r²SCAN+rVV10": {"highest_filled": -5.15, "lowest_empty": -3.97}, "HSE06-D3(BJ)": {"highest_filled": -5.33, "lowest_empty": -3.77}}, "dipole_e_Å": 0.14}, {"state": "the arriving gas", "is": "a molecule of SbCl₃", "lengths_Å": {"Sb159–Cl160": 2.34}, "bonded_neighbours_Å": {"Sb159": "Cl161 2.34, Cl160 2.34, Cl162 2.34", "Cl160": "Sb159 2.34"}, "loewdin_charges_e": {"Sb159": 1.09, "Cl160": -0.29, "mean of all atoms": 0.05}, "homo_lumo_gap_eV": {"r²SCAN+rVV10": 5.18, "HSE06-D3(BJ)": 5.82}}, {"state": "the adsorbed complex", "is": "a minimum off the path, the lowest that was found with the gas whole, which may lie at another site", "energy_eV": -0.54, "lengths_Å": {"Sb159–Cl160": 2.35, "Sb159–H153": 2.86, "Sb159–Si24": 3.76}, "bonded_neighbours_Å": {"Si24": "Si12 2.34, Si8 2.36, Si40 2.39, Si39 2.39", "H153": "Si9 1.50", "Sb159": "Cl162 2.35, Cl160 2.35, Cl161 2.37", "Cl160": "Sb159 2.35"}, "loewdin_charges_e": {"Si24": -0.03, "H153": -0.07, "Sb159": 1.07, "Cl160": -0.29, "mean of all atoms": 0.04}, "gap_eV": {"r²SCAN+rVV10": 1.14, "HSE06-D3(BJ)": 1.52}, "dipole_e_Å": -0.22}, {"state": "the path's start", "is": "no minimum, but the point from which DFT's free relaxation began, as the potential's search placed it", "energy_eV": -0.3, "lengths_Å": {"Sb159–Si11": 4.21, "Cl160–Si12": 4.01, "Sb159–Cl160": 2.36}}, {"state": "the path's end", "is": "a minimum", "energy_eV": -2.93, "lengths_Å": {"Sb159–Si11": 2.62, "Cl160–Si12": 2.09, "Sb159–Cl160": 4.17}, "bonded_neighbours_Å": {"Si11": "Si27 2.36, Si23 2.37, Si12 2.42, Sb159 2.62", "Si12": "Cl160 2.09, Si24 2.34, Si28 2.35, Si11 2.42", "Sb159": "Cl161 2.36, Cl162 2.38, Si11 2.62", "Cl160": "Si12 2.09"}, "loewdin_charges_e": {"Si11": -0.03, "Si12": 0.37, "Sb159": 0.77, "Cl160": -0.24, "mean of all atoms": 0.04}, "gap_eV": {"r²SCAN+rVV10": 1.95, "HSE06-D3(BJ)": 2.41}, "dipole_e_Å": 0.02}]}, "structures": {"about": "Positions in Å of the reacting groups and the atoms that hold them, with the vacuum along +z. The slab is periodic in its plane, so two bonded atoms may be printed a cell apart. The minima and saddles are r²SCAN+rVV10's.", "the path's start": "Si11 8.26 7.68 15.23; Si12 10.47 7.69 14.57; Si23 7.80 5.82 13.81; Si24 11.43 5.72 13.77; Si27 7.80 9.56 13.82; Si28 11.43 9.66 13.77; Sb159 9.28 7.00 19.25; Cl160 11.15 8.22 18.49; Cl161 10.39 5.89 21.01; Cl162 8.34 8.70 20.57", "the path's end": "Si11 8.46 7.70 14.97; Si12 10.87 7.67 14.93; Si23 7.79 5.77 13.78; Si24 11.43 5.74 13.72; Si27 7.80 9.63 13.79; Si28 11.44 9.63 13.77; Sb159 7.64 7.81 17.46; Cl160 11.74 7.53 16.81; Cl161 9.14 9.51 18.11; Cl162 5.84 9.27 16.94"}, "run_times": ["relaxations with the learned potential PET-MAD and D3(BJ) (158 atoms): 36 s on 8 vCPUs (Intel Xeon).", "search for the step's paths with the learned potential PET-MAD and D3(BJ) (162 atoms): 3,901 s on 16 vCPUs (AMD EPYC).", "r²SCAN+rVV10 relaxation in our DFT code, with the learned potential PET-MAD choosing the steps, 7 runs (158 to 162 atoms): 59 to 440 s each on 16 vCPUs (AMD EPYC, Intel Xeon).", "r²SCAN+rVV10 single point in our DFT code, with a search for lower electronic states, 9 runs (158 to 162 atoms): 110 to 393 s each on 16 vCPUs (AMD EPYC, AMD EPYC 9755, Intel Xeon).", "r²SCAN+rVV10 relaxation of a molecule in our DFT code, with the learned potential PET-MAD choosing the steps (4 atoms): 27 s on 8 vCPUs (Intel Xeon).", "r²SCAN+rVV10 single point of a molecule in our DFT code, with a search for lower electronic states (4 atoms): 29 s on 8 vCPUs (AMD EPYC).", "r²SCAN+rVV10 search for saddles and their ends in our DFT code, with the learned potential PET-MAD choosing the steps (162 atoms): 637 s on 16 vCPUs (Intel Xeon).", "search for the lowest product with the learned potential PET-MAD and D3(BJ) (162 atoms): 386 s on 16 vCPUs (AMD EPYC).", "rev-vdW-DF2 single point in our DFT code, with a search for lower electronic states, 2 runs (158 to 162 atoms): 67 to 163 s each on 16 vCPUs (AMD EPYC, AMD EPYC 9755).", "RPBE single point in our DFT code, with a search for lower electronic states, 2 runs (158 to 162 atoms): 57 to 130 s each on 16 vCPUs (AMD EPYC, AMD EPYC 9755).", "HSE06-D3(BJ) single point in our DFT code, with a search for lower electronic states (162 atoms): 23 s on one H100.", "ωB97M-V single point in our DFT code, with a search for lower electronic states (162 atoms): 79 s on one H100.", "rev-vdW-DF2 single point of a molecule in our DFT code, with a search for lower electronic states (4 atoms): 31 s on 8 vCPUs (Intel Xeon).", "RPBE single point of a molecule in our DFT code, with a search for lower electronic states (4 atoms): 16 s on 8 vCPUs (Intel Xeon).", "HSE06-D3(BJ) single point of a molecule in our DFT code, with a search for lower electronic states (4 atoms): 40 s on 8 vCPUs (Intel Xeon).", "HSE06-D3(BJ) single point in our DFT code, with a search for lower electronic states (158 atoms): 22 s on one H200.", "rev-vdW-DF2 single points on 2 structures in our DFT code, with a search for lower electronic states (162 atoms): 177 s on 16 vCPUs (AMD EPYC).", "RPBE single points on 2 structures in our DFT code, with a search for lower electronic states (162 atoms): 143 s on 16 vCPUs (AMD EPYC).", "HSE06-D3(BJ) single points on 2 structures in our DFT code, with a search for lower electronic states (162 atoms): 45 s on one H100.", "r²SCAN+rVV10 force constants by finite differences in our DFT code, 3 runs (158 to 162 atoms): 352 to 1,234 s each on 16 vCPUs (AMD EPYC, Intel Xeon).", "r²SCAN+rVV10 force constants by finite differences in our DFT code (4 atoms): 115 s on 8 vCPUs (Intel Xeon).", "single points of a molecule or a capped cluster in HSE06-D3(BJ), ωB97M-V, r²SCAN+rVV10, in a triple-zeta basis, in our DFT code, 4 runs (4 to 25 atoms): 8 to 168 s each on 8 vCPUs (AMD EPYC, Intel Xeon)."]}